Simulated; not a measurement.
{"formula": "In6WO12", "space_group": "R-3", "property": "self-trapping of a carrier as a small polaron", "of": {"carrier": "electron"}, "method": {"name": "r²SCAN supercell at one k-point, searched from several distortions in PBEsol, with the carrier's self-interaction avoided by taking its energy from an orbital of the distorted, neutral cell and its forces from a run with a twentieth of it, and corrected for the cell's size", "program": "VASP 6.6.1, with our DFT code for the permittivities, and pydefect 0.10.1 for the correction", "known_error": "In 34 cases in oxides and halides, of which only three were free holes, it agreed with measurement on whether a carrier traps itself."}, "notes": ["The supercell has 76 atoms, and its images lie 9.5 Å apart. In that cell, at one mean-value k-point, away from Γ, VASP relaxed two starting distortions with PBEsol, and then with r²SCAN the lowest that stayed localised. In r²SCAN, at that k-point, the undistorted cell's lowest empty orbital is 63% on W, 23% on O and 14% on In, counting only what lies within spheres about the atoms, which would miss much of it if it is s-like. The electron's level is the energy of the lowest empty orbital of the distorted, neutral cell.", "A starting distortion around a single atom was calculated for W and In, and for no other element.", "The values leave out spin–orbit coupling.", "The remaining notes are on the crystal's structure and ground state.", "The gap in r²SCAN is typically 20 to 30% too narrow, by our tests."], "structure": {"cell": {"a": 9.517, "c": 8.951}, "sites": [["In", "18f", 0.0331, 0.2492, 0.6442], ["W", "3a", 0, 0, 0], ["O", "18f", 0.0167, 0.1766, 0.8813], ["O", "18f", 0.0193, 0.2186, 0.3945]], "relaxed_in": "r²SCAN", "starting_structure": "a measured one from the Crystallography Open Database"}, "values": {"trapping_energy_eV": 0.0}, "ground_state": {"method": "r²SCAN", "program": "our DFT code", "energy_above_hull_meV_per_atom": 7, "magnetic_order": "none"}, "notes_on_the_results": {"notes": ["A localised electron is only metastable, and costs 0.03 eV more than a free one at the conduction-band bottom. So the trapping energy is given as 0, though that cost is within this method's error. Its level lies 0.91 eV below that edge, and the distortion costs 0.94 eV.", "68% of its orbital is on one W. The W's 6 bonds to O, of 1.93 Å, lengthen by between 0.00 and 0.09 Å.", "These energies already include pydefect's correction for the cell's small size, mostly for the ions' polarisation beyond it. It lowers the electron's energy by 0.37 eV and deepens its level by 0.72 eV, but those parts depend on the supercell, and only the totals belong to the crystal. The correction uses a high-frequency permittivity of 4.6 to 4.9 by axis, and a static permittivity of 18 to 45 by axis."]}, "run_times": {"this_property": ["Our DFT code, r²SCAN single point (19 atoms, 54 k-points): 5 s on 4 vCPUs (Intel Xeon 6975P-C).", "Our DFT code, r²SCAN DFPT Γ-point phonons, permittivity and Born charges with their ground state (19 atoms, 81 k-points, further k-points of its own for the field's response): 52 s on 16 vCPUs (AMD EPYC).", "pydefect, finite-size charge corrections, 3 runs: 4 to 6 s each on 4 vCPUs (Intel Xeon), summing to 14 s."]}}